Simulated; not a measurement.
{"property": "core-level binding energies and their shifts (XPS)", "surface": "β-Si₃N₄(0001) with 6.0 NH₂ and 6.0 NH per nm²", "species": "What this step leaves on the surface.", "step": "Co-reactant's ligand exchange, on β-Si₃N₄(0001) with 6.0 NH₂ and 6.0 NH per nm²: first W(NtBu)₂(NMe₂)₂ binds at N–H and loses NMe₂ as HNMe₂; and in this step NH₃ replaces the grafted group's NMe₂ with NH₂, releasing HNMe₂", "equation": "N–W(NtBu)₂(NMe₂)* + NH₃ → N–W(NtBu)₂(NH₂)* + HNMe₂", "notation": "A star marks what is bound to the surface. The atoms before a grafted atom count the surface's hydrogens that its ligands have taken, and it may be bonded to more. NtBu is tert-butylimido and NMe₂ is dimethylamido.", "molecules": ["W(NtBu)₂(NMe₂)₂, bis(tert-butylimido)bis(dimethylamido)tungsten (BTBMW)", "NH₃, ammonia", "HNMe₂, dimethylamine"], "structure_from": "r²SCAN+rVV10 in our DFT code relaxed it, after a search with a learned potential. In that functional the step's energy is +0.25 eV, where a negative one is downhill. That doesn't show that the step occurs, and the product may have lower forms.", "series": ["Core levels after a step on several surfaces: first W(NtBu)₂(NMe₂)₂ binds at X–H and loses NMe₂ as HNMe₂; and in this step NH₃ replaces the grafted group's NMe₂ with NH₂, releasing HNMe₂, changing the surface", "Core levels after a step on β-Si₃N₄(0001) with 6.0 NH₂ and 6.0 NH per nm²: first W(NtBu)₂(NMe₂)₂ binds at N–H and loses NMe₂ as HNMe₂; and in this step HY replaces the grafted group's NMe₂ with Y, releasing HNMe₂, changing the molecule HY"], "slab": "The slab was cut from the bulk crystal, with five atomic planes. Its lowest layers are held at the bulk's places, and their cut bonds are capped with H. Its top was annealed with the learned potential PET-MAD-S 1.6, and r²SCAN+rVV10 then chose among several forms. Here its cell has 45 Si, 72 N, 64 H, W and 8 C in all, on 1.50 nm², which makes 0.67 of the added species per nm². The crystal's own narrow channels run straight through the slab, to its held back.", "definition": "A binding energy is the energy that takes one electron out of that atom's core shell, with the other electrons relaxed and the nuclei held, as in the main line of an X-ray photoelectron spectrum (XPS). It counts from the clean face's vacuum level, with the substrate's own lines held where they are on the clean face, as spectra are aligned in practice. A measured spectrum counts from the sample's Fermi level, and so lies several eV lower, so it's the distances between the lines here, the substrate's included, that compare with one. A shift is this line less the other, so that a positive one is a higher binding energy. Its initial-state part is the change in the depth of the shell's Kohn–Sham level without a hole, and its final-state part is the rest, which is negative where the hole is better screened. Satellites, multiplets and vibrations are left out.", "method": "Plane-wave PAW DFT in VASP 6.6.1, in r²SCAN, HSE06 and PBEsol, all on that one structure, with a cutoff of 450 eV, real-space projectors, Gaussian smearing of 0.05 eV, the Γ point, and the Coulomb kernel cut off across the vacuum. The PAW files are Si_GW, N_GW, H, W_sv_GW and C. Each energy is the difference of two self-consistent total energies, with and without the hole (ΔSCF). The hole is spherical and has no spin, and the rest of the core is frozen. The runs have no spin. The electron leaves the slab. Our own classical correction turns the thin slab, with a hole in every cell, into a thick solid with one hole. It treats the hole as a charge in a layered dielectric (after Komsa and Pasquarello, Phys. Rev. Lett. 110, 095505, 2013), whose permittivity is the slab's own answer to a field in r²SCAN. With a hole the bands' fillings are held, with few or no empty bands, so VASP's warnings of too few bands and of their order are expected. The energy is minimised until a step gains under 3 meV, or for at most 16 steps (twice, if those still gain over 30), in PBEsol from the ground state's orbitals, and then in each other functional from the last one's. That aims at the state which grows out of the ground state, though where the hole pulls an empty level down, electrons can drift into it. Charges are Bader's, from critic2, and count the hole's own. They're only a rough guide to a shift, since a hole makes its atom's basin swell, and the border between two atoms of one element moves easily. So a species' gain of Bader electrons overstates what the hole draws from the slab, most of all where its atom is bonded to the surface. A bond here is a distance within about 0.4 Å of the sum of two covalent radii.", "scale": "The calculation gives only differences, so each functional is made to match one measured line of each element, which no shift depends on: W 4f7/2 at 31.4 eV from the Fermi level in tungsten (as given by the X-Ray Data Booklet), with HSE06 made to match r²SCAN on a smaller cell of it; N 1s at 405.52 eV in NH3 gas (as given by Jana and Herbert, 2023); C 1s at 290.84 eV in CH4 gas (as given by Wang and Chong, 2025); Si 2p3/2 at 107.1 eV in SiH4 gas (our estimate from the 107.3 eV that Ozaki et al., 2016 give for Si 2p, which we take for the doublet's centre).", "known_errors": "Our lab check was on OH, water and small molecules on oxides, half of them on TiO₂. r²SCAN missed 14 measured shifts between two lines of one element in one sample by 0.30 eV on average, or 11% of their mean size (HSE06 by 0.31 eV and PBEsol by 0.29 eV), and by 1.1 at most, and had the right sign in 14 of the 14 of 0.2 eV or more. It missed 4 distances between lines of unlike elements by 0.34 eV on average, or 0.16% (HSE06 by 0.26 eV and PBEsol by 0.53 eV), and by 0.5 at most. That met our own marks. It had no case like this one, with such a species on this sort of substrate, so these values' errors may be larger. A transition metal's own line in a compound is less sure: r²SCAN missed 6 measured shifts of Ti, Cr, Fe and Co between gases by 0.45 eV on average, or 18% (HSE06 by 0.30 eV). The scale of W is set in a metallic crystal, and carries over to other materials less well. On such scales r²SCAN's binding energies of gases were off from measurements by -0.1 to +0.1 eV for Sn, -1.2 to -0.3 eV for Ti, -1.1 to -0.3 eV for Cr, +0.3 to +0.4 eV for Fe and +0.2 to +0.9 eV for Co (at most 0.3%), and no other element was tested. A distance between such a line and another element's has that error too, and shifts between like compounds should be surer. On the molecules by which we chose the PAW files, r²SCAN's shifts differed on average from those of all-electron PySCF, whose whole core relaxes, by 0.07 eV for W (1%; 4 molecules; 0.03 eV in the final-state part alone), 0.04 eV for N (1%; 8 molecules; 0.02 eV in the final-state part alone), 0.05 eV for C (1%; 10 molecules; 0.03 eV in the final-state part alone) and 0.18 eV for Si (7%; 6 molecules; 0.11 eV in the final-state part alone). In tests on a few insulators and semiconductors, a line moved by 0.03 eV on average and 0.16 at most with the holes twice as far apart, at the same coverage (21 holes, in PBEsol); by 0.03 eV on average and 0.10 at most with a thicker slab (9 holes, in PBEsol); by 0.01 eV on average and 0.08 at most with a finer k-mesh (15 holes, in PBEsol); by 0.03 eV on average and 0.13 at most with a cutoff of 600 eV and exact projectors (9 holes, in r²SCAN). Between our thin slabs of one compound, the distance of the substrate's own lines from each other varies by up to about 0.4 eV (0.7 in SrTiO₃). No shift of a surface species from a free molecule was checked against measurements, and such a one also has the error of the face's vacuum level. The lines are for this coverage, and include the field of the species in the other cells. In three PBEsol tests outside metals, a quarter of the coverage moved a line by 0.14 to 0.37 eV, or 14 to 27% of the species' change to the vacuum level. A line also depends on its structure: bonds 0.02 Å shorter moved one molecule's Hf 4f by 0.22 eV.", "substrate": {"about": "Its own lines are of a hole on one atom near the clean slab's middle, which is only 4 Å under its outermost atoms, moved by their initial-state shifts to the mean of that element's atoms there.", "binding_energy_eV": {"Si 2p3/2": {"r²SCAN": 104.67, "HSE06": 104.68, "PBEsol": 104.55}, "N 1s": {"r²SCAN": 400.42, "HSE06": 400.44, "PBEsol": 400.55}}, "standard_deviation_of_those_atoms'_levels_in_r²SCAN_eV": {"Si": 0.05, "N": 0.1}, "electronic_permittivity_in_the_slab's_middle_in_r²SCAN": 4.1, "change_of_the_vacuum_level_from_the_clean_face's_in_r²SCAN_eV": 0.09}, "lines": [{"line": "W 4f7/2", "atom": "W1", "which_is": "W in C8H20N3W, bonded to 3 N, and to N of the surface", "atoms_like_it_with_itself": 1, "bond_lengths_ang": {"N": [1.75, 1.78, 1.96], "surface N": [1.96]}, "height_over_the_clean_face's_outermost_heavy_atom_ang": 1.9, "binding_energy_eV": {"r²SCAN": 37.47, "HSE06": 37.64, "PBEsol": 37.17}, "shifts": [{"from": "free W(NtBu)2(NMe2)2's W bonded to 4 N", "eV": {"r²SCAN": -0.67, "HSE06": -0.68, "PBEsol": -0.7}, "initial-state_part_in_r²SCAN_eV": 0.05, "final-state_part_in_r²SCAN_eV": -0.72}], "in_r²SCAN": {"bader_charge_without_and_with_the_hole_e": [2.46, 2.2], "species'_gain_of_bader_electrons_with_the_hole": 0.33, "correction_for_the_hole's_images_already_included_eV": 2.47}}, {"line": "N 1s", "atom": "N2", "which_is": "N in C8H20N3W, bonded to C and W", "atoms_like_it_with_itself": 2, "bond_lengths_ang": {"C": [1.45], "W": [1.78]}, "height_over_the_clean_face's_outermost_heavy_atom_ang": 2.4, "binding_energy_eV": {"r²SCAN": 401.12, "HSE06": 401.21, "PBEsol": 401.32}, "shifts": [{"from": "the substrate's own line", "eV": {"r²SCAN": 0.7, "HSE06": 0.78, "PBEsol": 0.77}, "initial-state_part_in_r²SCAN_eV": 1.14, "final-state_part_in_r²SCAN_eV": -0.44}, {"from": "free W(NtBu)2(NMe2)2's N bonded to C and W", "eV": {"r²SCAN": -0.94, "HSE06": -0.92, "PBEsol": -0.96}, "initial-state_part_in_r²SCAN_eV": -0.18, "final-state_part_in_r²SCAN_eV": -0.76}], "in_r²SCAN": {"bader_charge_without_and_with_the_hole_e": [-1.24, -1.13], "species'_gain_of_bader_electrons_with_the_hole": 0.21, "range_of_the_like_atoms'_initial-state_shifts_from_this_one_eV": [0.0, 0.19], "correction_for_the_hole's_images_already_included_eV": 2.47}}, {"line": "C 1s", "atom": "C3", "which_is": "C in C8H20N3W, bonded to N and 3 C", "atoms_like_it_with_itself": 2, "bond_lengths_ang": {"N": [1.45], "C": [1.53, 1.53, 1.54]}, "height_over_the_clean_face's_outermost_heavy_atom_ang": 3.4, "binding_energy_eV": {"r²SCAN": 290.15, "HSE06": 290.24, "PBEsol": 290.24}, "shifts": [{"from": "free W(NtBu)2(NMe2)2's C bonded to N and 3 C", "eV": {"r²SCAN": -0.84, "HSE06": -0.84, "PBEsol": -0.87}, "initial-state_part_in_r²SCAN_eV": -0.14, "final-state_part_in_r²SCAN_eV": -0.7}], "in_r²SCAN": {"bader_charge_without_and_with_the_hole_e": [0.46, -0.66], "species'_gain_of_bader_electrons_with_the_hole": 0.13, "range_of_the_like_atoms'_initial-state_shifts_from_this_one_eV": [0.0, 0.13], "correction_for_the_hole's_images_already_included_eV": 2.59}}, {"line": "N 1s", "atom": "N4", "which_is": "N in C8H20N3W, bonded to 2 H and W", "atoms_like_it_with_itself": 1, "bond_lengths_ang": {"H": [1.01, 1.01], "W": [1.96]}, "height_over_the_clean_face's_outermost_heavy_atom_ang": 2.4, "binding_energy_eV": {"r²SCAN": 402.58, "HSE06": 402.6, "PBEsol": 402.61}, "shifts": [{"from": "the substrate's own line", "eV": {"r²SCAN": 2.16, "HSE06": 2.17, "PBEsol": 2.06}, "initial-state_part_in_r²SCAN_eV": 1.59, "final-state_part_in_r²SCAN_eV": 0.57}, {"from": "free NH3's N bonded to 3 H", "eV": {"r²SCAN": -2.94, "HSE06": -2.92, "PBEsol": -2.91}, "initial-state_part_in_r²SCAN_eV": -0.12, "final-state_part_in_r²SCAN_eV": -2.82}], "in_r²SCAN": {"bader_charge_without_and_with_the_hole_e": [-1.35, -1.26], "species'_gain_of_bader_electrons_with_the_hole": 0.18, "correction_for_the_hole's_images_already_included_eV": 2.47}}, {"line": "C 1s", "atom": "C5", "which_is": "C in C8H20N3W, bonded to 3 H and C", "atoms_like_it_with_itself": 6, "bond_lengths_ang": {"H": [1.09, 1.09, 1.09], "C": [1.53]}, "height_over_the_clean_face's_outermost_heavy_atom_ang": 2.9, "binding_energy_eV": {"r²SCAN": 288.94, "HSE06": 288.97, "PBEsol": 288.95}, "shifts": [{"from": "free W(NtBu)2(NMe2)2's C bonded to 3 H and C", "eV": {"r²SCAN": -0.92, "HSE06": -0.91, "PBEsol": -0.95}, "initial-state_part_in_r²SCAN_eV": -0.14, "final-state_part_in_r²SCAN_eV": -0.78}], "in_r²SCAN": {"bader_charge_without_and_with_the_hole_e": [-0.02, -1.11], "species'_gain_of_bader_electrons_with_the_hole": 0.1, "range_of_the_like_atoms'_initial-state_shifts_from_this_one_eV": [-0.09, 0.17], "correction_for_the_hole's_images_already_included_eV": 2.53}}, {"line": "N 1s", "atom": "N6", "which_is": "surface N bonded to H and Si, and to W of the species", "atoms_like_it_with_itself": 1, "bond_lengths_ang": {"H": [1.03], "Si": [1.73], "species W": [1.96]}, "hydrogen_bonds": ["accepted from N, 2.39 Å from the H", "donated to N, 1.98 Å from the H"], "height_over_the_clean_face's_outermost_heavy_atom_ang": 0.0, "binding_energy_eV": {"r²SCAN": 401.01, "HSE06": 401.05, "PBEsol": 401.12}, "shifts": [{"from": "the substrate's own line", "eV": {"r²SCAN": 0.59, "HSE06": 0.61, "PBEsol": 0.57}, "initial-state_part_in_r²SCAN_eV": 0.7, "final-state_part_in_r²SCAN_eV": -0.11}], "in_r²SCAN": {"bader_charge_without_and_with_the_hole_e": [-1.72, -1.45], "correction_for_the_hole's_images_already_included_eV": 2.3}}], "agreement_of_the_functionals": {"shifts_whose_sign_they_agree_on": 8, "shifts_whose_sign_they_disagree_on": 0, "their_mean_span": "0.05 eV, or 4% of the shifts' mean size"}, "clean_face's_top_atoms'_binding_energies_in_r²SCAN_eV": ["N bonded to 2 H and Si, 0.0 Å deep: 402.16", "N bonded to H and 2 Si, 1.5 Å deep: 400.95", "N bonded to 3 Si, 1.2 Å deep: 400.59", "N bonded to 3 Si, 2.9 Å deep: 400.64"], "structure": {"about": "In Å, with z along the outward normal. The atoms with lines are numbered, and the rest of the species and the slab's nearest atoms follow.", "cell_ang": [[13.158, 0.0, 0.0], [-6.579, 11.395, 0.0], [0.0, 0.0, 24.0]], "atoms": ["W1 0.00 0.00 0.00", "N2 -1.69 -0.38 0.43", "C3 -2.74 -0.39 1.43", "N4 1.03 -1.59 0.50", "C5 0.31 3.71 0.93", "N6 0.22 0.41 -1.90", "C -3.31 1.02 1.62", "C -3.85 -1.36 0.99", "C -2.15 -0.88 2.76", "H -3.76 1.39 0.70", "H -2.50 1.70 1.90", "H -4.07 1.02 2.40", "H -3.45 -2.37 0.89", "H -4.65 -1.39 1.74", "H -4.29 -1.07 0.04", "H -1.71 -1.87 2.63", "H -2.92 -0.94 3.53", "H -1.36 -0.20 3.09", "C 0.62 2.40 3.06", "C 1.04 2.54 1.59", "C 2.56 2.75 1.50", "N 0.72 1.34 0.87", "H -0.46 2.26 3.13", "H 1.11 1.54 3.51", "H 0.89 3.30 3.62", "H 0.58 3.79 -0.12", "H -0.77 3.56 0.99", "H 0.55 4.65 1.43", "H 3.09 1.93 1.98", "H 2.85 3.69 1.98", "H 2.86 2.79 0.45", "H 1.96 -1.56 0.88", "H 0.65 -2.52 0.52", "H 1.12 0.88 -2.08", "Si -0.28 -0.42 -3.34", "H -3.40 0.45 -1.12", "H 3.07 4.34 -1.07", "H -1.26 2.09 -2.70", "H -2.08 -2.40 -1.09", "H 1.94 -2.39 -1.71", "H -4.62 1.42 -1.75", "H 1.90 5.25 -1.83", "H 4.39 1.28 -1.06", "N -3.99 0.66 -1.92", "N -1.98 -0.63 -3.21", "N 2.56 4.49 -1.93", "H -4.66 -1.34 -2.72", "N 0.40 -1.98 -3.42", "N 0.25 0.38 -4.79", "N 2.25 1.82 -3.40", "H -2.07 5.10 -1.08", "H 1.96 2.57 -2.77", "H -0.02 4.99 -2.74", "H 3.08 -3.43 -1.09", "H -5.43 -3.09 -1.78", "H 0.02 -2.61 -2.72", "N 2.57 -3.15 -1.92"]}, "run_times": ["the ground state of a slab in VASP, in PBEsol and then r²SCAN and then HSE06, with its answer to a field (190 atoms): 1,892 s on 16 vCPUs (Intel Xeon).", "a core hole of a slab in VASP, in PBEsol and then r²SCAN and then HSE06, 6 runs (190 atoms): 998 to 1,923 s each on 16 vCPUs (AMD EPYC, Intel Xeon)."]}